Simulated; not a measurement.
{"formula": "Mg4Rh2In3", "space_group": "C2/m", "property": "Bader charges", "method": {"name": "r²SCAN, with Bader's analysis of the density", "program": "our DFT code", "known_error": "In our tests on over 100 crystals, our DFT code's and VASP's mean charges of an element differed by 0.01 e in the median, and by about 0.3 e at most, in perchlorates, where our DFT code's match a calculation with all the electrons."}, "notes": ["Sites are numbered by element in the order of the structure's list, and are given only where an element's atoms differ by 0.05 e or more.", "A Bader charge is not an oxidation state: in a salt it's usually smaller, and in an alloy it also counts how the atoms share the space.", "Our own script averages the atoms' charges, and gives any maximum of the density on a bond between two like atoms of a non-metal or metalloid to those atoms.", "Electrons between the atoms, as in an electride, count as an atom's unless the density has a maximum there."], "values": {"mean_charges_e": {"Mg": 1.52, "Rh": -2.06, "In": -0.65}, "charges_of_unlike_sites_e": {"In1": -0.13, "In2": -0.91}, "mean_basin_volumes_Å3": {"Mg": 6.8, "Rh": 30.6, "In": 29.3}}, "structure": {"cell": {"a": 13.989, "b": 4.481, "c": 5.737, "beta": 101.17}, "sites": [["Mg", "4i", 0.2142, 0, 0.1774], ["Mg", "4i", 0.4174, 0, 0.6385], ["Rh", "4i", 0.3991, 0, 0.1021], ["In", "2a", 0, 0, 0], ["In", "4i", 0.1507, 0, 0.6669]], "relaxed_in": "r²SCAN", "starting_structure": "a calculated one from the Alexandria database"}, "ground_state": {"method": "r²SCAN", "program": "our DFT code", "energy_above_hull_meV_per_atom": 17, "magnetic_order": "none"}, "run_times": {"this_property": ["Our DFT code, r²SCAN single point with Bader charges (9 atoms, 540 k-points): 13 s on 16 vCPUs (AMD EPYC)."]}}